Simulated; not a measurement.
{"formula": "Fr2ScInF6", "space_group": "Fm-3m", "property": "refractive index and optical absorption", "method": {"name": "r²SCAN by independent particles, moved to HSE06's gap, without excitons, local fields, phonons or spin–orbit coupling", "program": "dft", "known_error": "In our tests on 54 crystals with direct gaps over 1.2 eV, it missed the refractive index measured below the gap by 3% on average, while Abbe numbers were about a quarter too high, and absorption near the edge was often only half the measured."}, "notes": ["The onsets rest on HSE06's gap, which is too narrow in such halides, and leave out excitons, which lower a real edge and so take back part of that error. In our tests on five, that gap lay from 1.5 eV under the measured edge of absorption to 0.3 above it.", "Coordinates of k are in the reciprocal axes of the conventional cell.", "The remaining notes are on the crystal's structure and ground state.", "Nearly all the compounds of Fr from which the hull is built are copies of like elements' compounds, so a missing competing phase is likelier than usual.", "The gap of a halide in r²SCAN is typically 25 to 35% too narrow, by our tests."], "structure": {"cell": {"a": 9.396}, "sites": [["Fr", "8c", 0.25, 0.25, 0.25], ["Sc", "4a", 0, 0, 0], ["In", "4b", 0.5, 0.5, 0.5], ["F", "24e", 0.2155, 0, 0]], "relaxed_in": "r²SCAN", "starting_structure": "a guess, made by putting other elements into another crystal's structure, with its cell estimated from like compounds, by learned potentials and a fit to DFT's volumes"}, "values": {"refractive_index_at_long_wavelengths": 1.69, "electronic_permittivity": 2.87, "refractive_index_at_589_nm": 1.73, "abbe_number": 30, "onset_of_direct_absorption_at_1_per_μm_eV": 5.29, "onset_above_band_gap_eV": 0.26, "onset_of_direct_absorption_at_10_per_μm_eV": 5.29, "direct_absorption_at_589_nm_per_μm": 0, "efficiency_of_an_ideal_solar_cell_0.5_μm_thick_by_direct_absorption_percent": 0.0}, "ground_state": {"method": "r²SCAN", "program": "dft", "energy_above_hull_meV_per_atom": 26, "magnetic_order": "none"}, "notes_on_the_results": {"notes": ["Every transition is moved up by 0.64 eV, which makes the least direct gap 5.29 eV, as in HSE06. The band gap in HSE06 is 5.03 eV, and without phonons nothing is absorbed between the two.", "The transition across r²SCAN's least direct gap, at a point near k = (0.53, 0, 0), is allowed: its Kane energy 2|p|²/m is 2.38 eV, as a mean over polarisations.", "Up to 12 eV, the mean ε₂, smoothed by 0.1 eV, has 5 peaks, of which the lowest in energy and the most prominent are 4.1 at 5.6 eV, 4.1 at 6.1 eV, 3.8 at 8.9 eV and 3.2 at 11.5 eV."]}, "run_times": {"this_property": ["HSE06 single point with band energies (10 atoms, 3×3×3 k-mesh, bands at 5 k-points): 12 s on 16 vCPUs (Intel Xeon).", "r²SCAN single point with independent-particle optics, 2 runs (10 atoms, 5×5×5 k-mesh): 12 s (1 k-point for the optics, 29 empty bands) and 65 s (45 empty bands, k·p interpolation between the k-points) on 4 vCPUs (Intel Xeon).", "Together these used 8.3 vCPU-minutes."]}}